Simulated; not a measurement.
{"formula": "BiGaO3", "space_group": "P4mm", "property": "Seebeck coefficient against doping and temperature", "of": {"carriers": "electrons"}, "method": {"name": "Boltzmann equation at a constant relaxation time, on r²SCAN's bands with spin–orbit coupling", "program": "The DFT code and BoltzTraP2 26.3.1", "known_error": "In our only tests with gaps over 1 eV in r²SCAN, on three oxides and TiCoSb, whose gaps reach 2.2 eV, it fell short of all 14 measured coefficients, typically by a third."}, "notes": ["BoltzTraP2 interpolated the bands from 275 k-points that symmetry leaves distinct, and misses further points near the edges by about 1 meV.", "Each mass is that of one parabolic band with as many electrons and the same conductivity or Seebeck coefficient.", "The values without an axis are for grains of all orientations side by side.", "While one sign of carrier conducts, the coefficient depends on how the relaxation time changes with energy, and not on its length. The second set of values has scattering in proportion to the density of states, which in doped crystals missed measurements by more, nearly always falling short, and sometimes had the wrong sign.", "The highest power factor is sought among the dopings of 10¹⁷ to 10²¹ per cm³ that give the coefficient the carriers' own sign, and leave the Fermi level within 0.5 eV of the gap.", "Doping only moves the Fermi level in the static crystal's bands, which is crude at 10²¹ per cm³. Phonon drag and polarons are left out, and whether the crystal can be so doped or so heated isn't calculated.", "The remaining notes are on the crystal's structure and ground state.", "With spin–orbit coupling a gap in r²SCAN is usually too narrow, so it needn't be nearer the real one than the gap without."], "caution": "Some of these results are doubtful; see the notes after them.", "values": {"net_doping_per_cm3": [1e+18, 1e+19, 1e+20, 1e+21], "seebeck_coefficient_microvolt_per_K": {"300 K": [-377, -188, -57, null], "600 K": [-467, -272, -106, null], "900 K": [-521, -324, -146, null]}, "seebeck_coefficient_with_scattering_by_density_of_states_microvolt_per_K": {"300 K": [-330, -147, -34, null], "600 K": [-417, -225, -69, null], "900 K": [-468, -273, -100, null]}, "seebeck_coefficient_by_axis_microvolt_per_K": {"a": {"300 K": [-377, -189, -56, null], "600 K": [-467, -272, -106, null], "900 K": [-521, -324, -145, null]}, "c": {"300 K": [-376, -188, -57, null], "600 K": [-467, -272, -106, null], "900 K": [-521, -325, -146, null]}}, "conductivity_over_relaxation_time_1e18_per_ohm_m_s": {"300 K": [0.068, 0.68, 6.3, null], "600 K": [0.066, 0.66, 6.2, null], "900 K": [0.063, 0.63, 6.0, null]}, "conductivity_over_relaxation_time_by_axis_1e18_per_ohm_m_s": {"a": {"300 K": [0.073, 0.72, 6.8, null], "600 K": [0.07, 0.7, 6.6, null], "900 K": [0.067, 0.67, 6.4, null]}, "c": {"300 K": [0.059, 0.59, 5.5, null], "600 K": [0.057, 0.57, 5.4, null], "900 K": [0.055, 0.55, 5.2, null]}}, "fermi_level_above_the_conduction_band_bottom_eV": {"300 K": [-0.05, 0.02, 0.18, null], "600 K": [-0.15, -0.03, 0.17, null], "900 K": [-0.28, -0.09, 0.15, null]}, "conductivity_mass_in_electron_masses": {"300 K": [0.41, 0.42, 0.44, null], "600 K": [0.43, 0.43, 0.45, null], "900 K": [0.44, 0.45, 0.47, null]}, "seebeck_mass_in_electron_masses": {"300 K": [0.4, 0.4, 0.41, null], "600 K": [0.41, 0.41, 0.42, null], "900 K": [0.41, 0.41, 0.42, null]}, "highest_power_factor_over_relaxation_time_1e10_W_per_m_K2_s": {"300 K": 2.6, "600 K": 7.2, "900 K": 13}, "doping_at_that_power_factor_per_cm3": {"300 K": 2e+19, "600 K": 6e+19, "900 K": 1e+20}, "seebeck_coefficient_at_that_power_factor_microvolt_per_K": {"300 K": -134, "600 K": -134, "900 K": -138}, "gap_of_these_bands_eV": 2.01}, "structure": {"cell": {"a": 3.675, "c": 4.746}, "sites": [["Bi", "1a", 0, 0, 0], ["Ga", "1b", 0.5, 0.5, 0.4394], ["O", "1b", 0.5, 0.5, 0.8218], ["O", "2c", 0.5, 0, 0.2947]], "relaxed_in": "r²SCAN", "starting_structure": "a calculated one from the Open Quantum Materials Database"}, "ground_state": {"method": "r²SCAN", "program": "dft", "energy_above_hull_meV_per_atom": 35, "magnetic_order": "none"}, "notes_on_the_results": {"notes": ["The bands have a gap of 2.01 eV, against a gap of 2.30 eV without spin–orbit coupling.", "Within 0.3 eV of their bottom, the conduction bands have minima at Z (one valley). Valleys with a barrier of under 15 meV between them count as one.", "A null Seebeck coefficient at one doping is where the Fermi level would lie over 0.5 eV beyond the gap, which wasn't calculated.", "The remaining notes are on the crystal's structure and ground state.", "Another structure of this formula, a measured one (COD 4002370) in space group Pcca, lies 19 meV per atom below the crystal.", "Without spin–orbit coupling, a wide gap in r²SCAN of an oxide of Bi is typically within about 10% of the measured edge of absorption."]}, "run_times": {"this_property": ["r²SCAN+SOC single point with band energies, 2 runs (5 atoms, 150 k-points): 13 s (bands at 70 k-points) and 18 s (bands at 91 k-points) on 4 vCPUs (Intel Xeon).", "r²SCAN+SOC single point with band energies (5 atoms, 150 k-points, bands at 154 k-points): 14 s on 16 vCPUs (Intel Xeon).", "BoltzTraP2, band interpolation and Boltzmann transport (5 atoms, 6 bands, 275 irreducible k-points): 9 s on 4 vCPUs (AMD EPYC).", "BoltzTraP2, band interpolation and search for valleys (5 atoms, 6 bands, 275 irreducible k-points): 4 s on 4 vCPUs (AMD EPYC).", "Together these used 6.7 vCPU-minutes."]}}